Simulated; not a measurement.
{"formula": "Mn(N2H4)(SO4)", "space_group": "Pccn", "property": "magnetic ground state among collinear orders", "method": {"name": "r²SCAN", "program": "dft", "known_error": "On insulators without a U in our tests, it told rightly whether a magnet has a net moment or is an antiferromagnet in 124 of 135, missed measured ordered moments by 0.4 μB on average, and gave an order to 9 of 22 that really have none. Its competing phases and elements may have used any of our builds. Put on one zero, their energies agreed within 0.13 meV per atom in nine of ten, but about one magnetic run in fifty ended in another state."}, "notes": ["The moments are spins alone, and a site's is that within a sphere whose radius is about 0.4 of its atom's shortest bond."], "caution": "Some of these results are doubtful; see the notes after them.", "structure": {"cell": {"a": 6.387, "b": 7.873, "c": 9.046}, "sites": [["Mn", "4a", 0, 0, 0], ["N", "8e", 0.2328, 0.6582, 0.0784], ["H", "8e", 0.1062, 0.6394, 0.0118], ["H", "8e", 0.1865, 0.6254, 0.1823], ["S", "4c", 0.25, 0.25, 0.2405], ["O", "8e", 0.0636, 0.2183, 0.1462], ["O", "8e", 0.2127, 0.0984, 0.8334]], "relaxed_in": "r²SCAN", "starting_structure": "a measured one from the Crystallography Open Database"}, "values": {"magnetic_order": "antiferromagnetic", "kind_of_order_is_decided_in_this_method": true, "net_moment_μB_per_formula_unit": 0.0, "site_moments_μB": {"Mn": [4.24, -4.24]}, "list_of_orders": [{"order": "the ground state's order (spins opposed in all of the Mn–Mn pairs at 5.07 Å, none at 5.54 Å and all at 6.00 Å)", "energy_meV_per_magnetic_atom": -6.1}, {"order": "spins opposed in all of the Mn–Mn pairs at 5.07 Å, half at 5.54 Å and half at 6.00 Å", "energy_meV_per_magnetic_atom": -5.6}, {"order": "spins opposed in half of the Mn–Mn pairs at 5.07 Å, half at 5.54 Å and half at 6.00 Å", "energy_meV_per_magnetic_atom": -5.2}, {"order": "spins opposed in all of the Mn–Mn pairs at 5.07 Å, all at 5.54 Å and none at 6.00 Å", "energy_meV_per_magnetic_atom": -5.1}, {"order": "parallel spins", "energy_meV_per_magnetic_atom": 0}]}, "ground_state": {"method": "r²SCAN", "program": "dft", "energy_above_hull_meV_per_atom": 117}, "notes_on_the_results": {"notes": ["By their coarse meshes of k-points, the list's energies can be several meV off.", "Spins are opposed in all of the Mn–Mn pairs at 5.07 Å and in none at 5.54 Å. The spins form alternating (010) layers, 3.9 Å apart.", "This is the lowest state found from 14 collinear starts. The list's distances and energies, per Mn, are from rougher runs with fewer k-points, on the structure relaxed from parallel spins. With the full k-points, and relaxed only where that promised a gain, this state lies 6.1 meV per Mn below parallel spins. Relaxing this order promised next to no gain, so its structure is the one to which the parallel start relaxed. The list leaves out further states, from −4.0 up.", "Without a U, the gap in r²SCAN of a compound with moments on an open d shell can be several times too narrow."]}}